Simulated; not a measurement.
{"formula": "Cu5Au2Zn2", "space_group": "C2", "property": "Mössbauer parameters", "of": {"nucleus": "197Au"}, "method": {"name": "r²SCAN", "program": "dft", "known_error": "Those of linear gold(I) were 11 to 38% too small, and those of square-planar gold(III) up to 1.9 mm/s off, most of all where the measured one is near zero."}, "notes": ["Spin–orbit coupling is left out, which can move the gradients at and beside Au. In our tests it moved some heavy elements' by next to nothing, and Bi's in Bi₂Se₃ by over half.", "The line was fitted to shifts from −1.47 to +2.45 mm/s, so one outside that range may be further off."], "caution": "Some of these results are doubtful; see the notes after them.", "structure": {"cell": {"a": 11.805, "b": 4.61, "c": 9.12, "beta": 104.52}, "sites": [["Cu", "4c", 0.061, 0.0111, 0.3803], ["Cu", "4c", 0.1099, 0.5022, 0.2778], ["Cu", "4c", 0.1656, 0.0248, 0.1665], ["Cu", "4c", 0.2239, 0.5, 0.0485], ["Cu", "4c", 0.2275, 0.672, 0.5558], ["Au", "2a", 0, 0.6769, 0], ["Au", "2b", 0, 0.5313, 0.5], ["Au", "4c", 0.1727, 0.1641, 0.6713], ["Zn", "4c", 0.0563, 0.1752, 0.8888], ["Zn", "4c", 0.1169, 0.6727, 0.7804]], "relaxed_in": "r²SCAN", "starting_structure": "a calculated one from the Alexandria database"}, "values": {"sites": {"Au1": {"isomer_shift_mm_per_s": null, "quadrupole_splitting_mm_per_s": -0.2, "Vzz_1e21_V_per_m2": -1.93, "asymmetry": 0.14, "Vzz_axis": "at 23° to its shortest bond (to Cu)"}, "Au2": {"isomer_shift_mm_per_s": null, "quadrupole_splitting_mm_per_s": -0.41, "Vzz_1e21_V_per_m2": -3.73, "asymmetry": 0.52, "Vzz_axis": "at 64° to its shortest bond (to Cu)"}, "Au3": {"isomer_shift_mm_per_s": null, "quadrupole_splitting_mm_per_s": 0.45, "Vzz_1e21_V_per_m2": 4.13, "asymmetry": 0.44, "Vzz_axis": "towards a neighbouring Cu"}}}, "ground_state": {"method": "r²SCAN", "program": "dft", "energy_above_hull_meV_per_atom": 34, "magnetic_order": "none"}, "notes_on_the_results": {"notes": ["The parameters are for atoms at rest. Velocities are for the γ ray of 77.3 keV. The splitting has the sign of eQVzz, for the ground level's tabulated quadrupole moment Q of +547 mb (Stone, IAEA, INDC(NDS)-0833, 2021). A site's number counts its element's sites in the structure's order.", "At Au1 the isomer shift comes out as +2.81 mm/s.", "At Au1, a coarser mesh of k-points changes the quadrupole splitting by 0.04 mm/s.", "At Au2 the isomer shift comes out as +2.24 mm/s.", "At Au2, a coarser mesh of k-points changes the quadrupole splitting by 0.04 mm/s.", "At Au3 the isomer shift comes out as +2.64 mm/s.", "At Au3, a coarser mesh of k-points changes the quadrupole splitting by 0.03 mm/s.", "By Löwdin's projections in the DFT code, Au1's d orbitals hold 9.76 electrons, and dxy + dx²−y² − (dxz + dyz)/2 − dz² is −0.01, with z along the axis of Vzz; Au2's d orbitals hold 9.76 electrons, and dxy + dx²−y² − (dxz + dyz)/2 − dz² is 0.00, with z along the axis of Vzz; Au3's d orbitals hold 9.76 electrons, and dxy + dx²−y² − (dxz + dyz)/2 − dz² is −0.01, with z along the axis of Vzz. These counts move charge from anions to cations, so they compare only between sites with like neighbours, and to about 0.03 electron. A positive imbalance makes Vzz more positive, but uneven p orbitals, which aren't counted, often outweigh it.", "The isomer shift is against a source in Pt, from the density at the nucleus by a straight line that is fitted to the measured shifts of 12 sites. It misses those by nearly a fifth of their range, so the shift isn't given as a value."]}, "run_times": {"this_property": ["r²SCAN single point with electric field gradients (18 atoms, 810 k-points): 2.5 min on 16 vCPUs (Intel Xeon).", "r²SCAN single point with electric field gradients on a coarser k-mesh as a check (18 atoms, 450 k-points): 1.7 min on 16 vCPUs (Intel Xeon).", "r²SCAN single point (18 atoms, 450 k-points): 3.0 min on 16 vCPUs (Intel Xeon).", "Together these used 1.9 vCPU-hours."]}}